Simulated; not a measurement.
{"formula": "CaAuBr4", "space_group": "P2_1/c", "property": "magnetic ground state among collinear orders", "method": {"name": "r²SCAN+rVV10", "program": "dft", "known_error": "On insulators without a U in our tests, it told rightly whether a magnet has a net moment or is an antiferromagnet in 124 of 135, missed measured ordered moments by 0.4 μB on average, and gave an order to 9 of 22 that really have none. Its competing phases and elements may have used any of our builds. Put on one zero, their energies agreed within 0.13 meV per atom in nine of ten, but about one magnetic run in fifty ended in another state."}, "notes": ["The moments are spins alone, and a site's is that within a sphere whose radius is about 0.4 of its atom's shortest bond.", "A label such as Br1 counts that element's sites, in the structure's order.", "The values with spin–orbit coupling rest on a further run, with no atom moved and the spins started along c. All the others leave it out.", "Without a U, the gap in r²SCAN+rVV10 of a compound with moments on an open d shell can be several times too narrow."], "caution": "Some of these results are doubtful; see the notes after them.", "values": {"magnetic_order": "antiferromagnetic", "kind_of_order_is_decided_in_this_method": true, "net_moment_μB_per_formula_unit": 0.0, "site_moments_μB": {"Au": [0.38, -0.38], "Br1": [0.09, -0.09], "Br2": [0.12, -0.12]}, "with_spin_orbit": {"sizes_of_spin_moments_μB": {"Au": 0.37}}, "without_it_on_the_same_k_points": {"sizes_of_spin_moments_μB": {"Au": 0.38}}, "list_of_orders": [{"order": "the ground state's order (spins opposed in none of the Au–Au pairs at 4.23 Å, all at 6.82 Å and all at 7.35 Å)", "energy_meV_per_magnetic_atom": -6.2}, {"order": "spins opposed in none of the Au–Au pairs at 4.23 Å, all at 6.82 Å and half at 7.35 Å", "energy_meV_per_magnetic_atom": -5.3}, {"order": "spins opposed in all of the Au–Au pairs at 4.23 Å, none at 6.82 Å and half at 7.35 Å", "energy_meV_per_magnetic_atom": -5.1}, {"order": "spins opposed in none of the Au–Au pairs at 4.23 Å, none at 6.82 Å and all at 7.35 Å", "energy_meV_per_magnetic_atom": -4.1}, {"order": "parallel spins", "energy_meV_per_magnetic_atom": 0}]}, "structure": {"cell": {"a": 6.823, "b": 4.224, "c": 14.016, "beta": 117.63}, "sites": [["Ca", "2a", 0, 0, 0], ["Au", "2d", 0.5, 0, 0.5], ["Br", "4e", 0.2065, 0.1284, 0.8657], ["Br", "4e", 0.3051, 0.4995, 0.1247]], "relaxed_in": "r²SCAN+rVV10", "starting_structure": "a calculated one from the Alexandria database"}, "ground_state": {"method": "r²SCAN+rVV10", "program": "dft", "energy_above_hull_meV_per_atom": 53}, "notes_on_the_results": {"notes": ["By their coarse meshes of k-points, the list's energies can be several meV off.", "Spins are parallel out to 4.22 Å, and opposed in all of the Au–Au pairs at 6.82 Å and in all at 7.32 Å. The spins form alternating (1 0 −2) layers, 5.9 Å apart.", "This is the lowest state found from 14 collinear starts. The list's distances and energies, per Au, are from rougher runs with fewer k-points, on the structure relaxed from parallel spins. With the two compared states relaxed and with the full k-points, this state lies 6.5 meV per Au below parallel spins. The list leaves out further states, from −4.1 up."]}}